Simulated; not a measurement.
{"material": "amorphous SiO₂/largely crystalline HfO₂ with an oxide layer of 75% Ta and 25% Sr", "family": "dipole layers between amorphous silica and largely crystalline hafnia", "design": {"dopant": "Ta", "codopant": "Sr", "share": 25}, "added_cations_1e14_per_cm2": {"Sr": 1.81, "Ta": 5.44}, "method": "Learned potentials made this structure. NEP89 quenched the two films, and PET-MAD relaxed them, and then, with every mass set to 25 u, melted the middle of the stack at 5000 K, held it at 3200 K for 4.5 ps, cooled it to 1400 K in 9 ps and then to 100 K, and relaxed it. r²SCAN at 500 eV (PAW, Γ point, dipole correction) then relaxed it for up to 12 steps, towards 0.12 eV/Å. Atoms tagged 0 stayed where the potentials put them, and those tagged 2 moved as one body. The undoped stacks' and crystalline oxides' values were calculated beforehand in the DFT code, with the same PAW files. A threshold shift is the vacuum step of a blank, which is the same stack with a layer of HfO₂, less this stack's.", "check_against_measurements": "This method missed its check: for six elements, differences between mean shifts were 0.32 V off, where 0.25 was allowed and predicting no change gives 0.44. That supports a large change's direction, and not its size. The other quantities are unchecked. Measured with Sr alone, in other stacks: the most negative of five caps of unknown dose (Kirsch et al., Applied Physics Letters, 2008), whose shifts were 0.25 to 0.6 V in size (Sivasubramani et al., VLSI Symposium 2007).", "limits": "There is no silicon channel, gate metal or fixed charge, and the layer was put at the interface by hand. The potentials have no explicit long-range electrostatics. PET-MAD's energies favour large dipoles more than r²SCAN's do, so it probably exaggerates differences between layers. The slab's free faces can set its gap. The melt's height is fixed by an assumed volume for each oxide, which the added thickness mostly repeats.", "note": "This is one small glass. Its step scatters from glass to glass by 0.6 to 1.2 V, depending on the layer, so only the mean of many is a prediction. A state's shares are as the DFT code divides it among the atoms, and another division would give other shares.", "zero_of_the_shifts": "The blank only adds HfO₂ to HfO₂, which should shift nothing, yet its vacuum step lies 0.26 ± 0.05 V from that of the stack with no layer, for an unknown cause. So the zero of these shifts is unsure by about that much, and those from the blank were mostly more negative than the measured ones.", "threshold_shift_of_all_cells_V": {"mean": -0.465, "standard_error": 0.065, "cells": 127, "mean_from_the_stack_with_no_layer": -0.205}, "r2SCAN": {"vacuum_step_hafnia_less_silica_eV": -0.805, "slab_gap_eV": 3.667, "highest_filled_state_shares": {"O": 0.96, "Si": 0.0, "Hf": 0.04, "Ta": 0.0, "Sr": 0.0}, "lowest_empty_state_shares": {"O": 0.33, "Si": 0.01, "Hf": 0.06, "Ta": 0.6, "Sr": 0.0}, "threshold_shift_V": -0.813, "largest_force_left_eV_per_angstrom": 0.38, "dopants": {"Sr": {"effective_coordination_number": 5.8, "oxygen_bond_angstrom": 2.505, "share_of_its_oxygens_on_Si": 0.09, "share_of_its_oxygens_on_Hf": 0.73}, "Ta": {"effective_coordination_number": 5.32, "oxygen_bond_angstrom": 1.964, "share_of_its_oxygens_on_Si": 0.37, "share_of_its_oxygens_on_Hf": 0.53}}, "Si_O_Si_bridges": 42, "oxygens_on_one_Si": 12, "O_O_bonds": 0}, "structure_from_the_learned_potentials": {"cell_angstrom": [10.5, 10.5, 30.0], "elements": "O O O O O O Si Si O Si Si O Si Si O O O Si O O O O O Si O Si O O O O O O Si O O Si Si Si O Si O O O O Si O O O Si O O Si Si Si O Si O O O Si O Si O O O Si O O O Si O O O Hf O Hf O O Hf O O O O O Hf Hf O O O O O O Hf O Hf O O O O Hf O O O O O O Hf Hf Hf Hf O O Hf O O O Hf Hf O O O Hf O O O Hf Hf Hf O Hf O O O Hf Hf O O Hf O O O O O Hf O O O O Ta O O O O Sr O Ta Ta O Ta O O Ta Sr Ta O O O O O", "tags": "0100101101011100000011111000011001011101100101010000111000100011111111112112211222121222121121121111222111121211222221222121222221211211121121111111111111111111111111111", "positions_angstrom": [[6.141, 8.973, 7.574], [9.468, 2.837, 13.252], [9.391, 1.949, 9.334], [10.166, 5.298, 6.528], [1.134, 7.754, 10.086], [6.963, 2.756, 8.687], [8.327, 3.199, 9.484], [3.492, 9.803, 12.905], [1.742, 6.793, 5.756], [4.948, 8.829, 10.606], [8.683, 5.002, 7.134], [8.695, 0.173, 11.372], [0.355, 2.889, 14.094], [2.758, 2.058, 12.488], [5.403, 3.307, 6.729], [3.148, 7.397, 7.933], [1.824, 9.548, 8.257], [3.17, 6.574, 6.528], [3.683, 3.306, 8.707], [4.172, 9.455, 9.324], [6.224, 9.642, 11.214], [1.46, 1.895, 13.438], [9.88, 5.978, 10.65], [3.185, 4.081, 10.147], [5.302, 7.329, 10.226], [0.199, 6.823, 6.278], [8.494, 9.266, 6.85], [4.538, 7.1, 5.8], [6.724, 8.22, 5.279], [1.414, 6.342, 12.3], [3.076, 6.368, 14.354], [7.877, 6.436, 6.913], [0.592, 8.653, 8.844], [1.959, 5.177, 9.981], [10.077, 9.801, 9.328], [9.029, 0.407, 9.796], [7.499, 8.937, 15.014], [7.704, 9.467, 11.89], [7.638, 0.006, 9.088], [8.482, 6.436, 11.358], [2.61, 3.002, 11.205], [3.407, 5.007, 6.78], [8.854, 4.558, 8.708], [7.077, 7.384, 14.68], [5.357, 8.448, 6.217], [7.679, 9.562, 13.511], [4.016, 9.436, 6.559], [4.668, 10.46, 13.904], [8.147, 7.855, 6.068], [7.968, 3.675, 6.449], [6.979, 1.038, 6.741], [7.304, 10.127, 7.562], [1.633, 5.827, 13.812], [5.616, 5.777, 10.144], [7.004, 1.677, 13.045], [4.506, 4.257, 7.696], [0.11, 7.644, 7.68], [5.345, 5.358, 8.609], [8.291, 8.052, 11.329], [3.329, 9.028, 8.008], [9.567, 7.525, 5.3], [6.842, 2.643, 7.077], [8.027, 3.259, 11.091], [6.692, 5.157, 16.109], [3.979, 8.678, 11.89], [7.963, 2.979, 12.686], [4.492, 4.813, 10.864], [1.106, 4.308, 13.884], [7.157, 5.709, 10.682], [0.984, 6.278, 10.738], [6.923, 7.354, 17.622], [3.053, 0.56, 11.986], [10.3, 3.636, 24.719], [6.666, 9.285, 17.918], [8.46, 9.076, 19.17], [10.298, 10.326, 23.194], [5.048, 9.208, 22.906], [6.804, 4.793, 21.174], [4.914, 7.73, 20.67], [5.048, 6.486, 22.707], [5.049, 3.956, 22.897], [6.796, 3.636, 24.717], [4.651, 1.314, 18.236], [8.548, 9.211, 22.901], [4.951, 0.913, 20.258], [6.798, 5.074, 23.187], [10.3, 6.442, 24.659], [10.296, 1.192, 24.671], [7.085, 0.752, 18.469], [1.547, 9.206, 22.902], [1.098, 9.253, 16.102], [1.722, 5.075, 18.898], [1.547, 7.734, 24.291], [9.18, 2.45, 19.633], [5.032, 4.316, 20.246], [8.549, 3.961, 22.905], [6.807, 0.192, 21.044], [5.134, 9.262, 19.252], [9.977, 4.309, 17.856], [10.16, 9.044, 17.464], [5.056, 1.235, 22.71], [8.548, 6.488, 22.704], [3.295, 8.882, 24.721], [10.007, 6.993, 17.643], [10.187, 10.291, 21.035], [9.661, 0.521, 17.994], [8.156, 5.771, 17.571], [1.548, 2.487, 24.296], [8.652, 7.708, 20.785], [5.047, 7.735, 24.294], [6.785, 7.96, 21.186], [10.324, 4.969, 21.093], [10.3, 5.072, 23.188], [3.299, 6.439, 24.663], [1.552, 6.483, 22.705], [10.296, 8.883, 24.718], [3.298, 10.32, 23.193], [1.524, 9.37, 20.582], [6.797, 6.442, 24.662], [6.798, 8.884, 24.72], [8.549, 1.241, 22.71], [2.708, 3.374, 18.449], [1.55, 3.954, 22.901], [3.894, 8.549, 16.211], [3.299, 3.633, 24.718], [3.299, 5.072, 23.188], [8.547, 7.738, 24.289], [5.05, 2.488, 24.292], [3.301, 1.191, 24.662], [8.552, 0.575, 20.061], [1.544, 1.234, 22.713], [3.31, 5.146, 21.126], [3.3, 10.38, 21.021], [6.798, 10.326, 23.195], [8.553, 4.24, 20.352], [2.819, 7.76, 20.573], [8.794, 8.994, 15.986], [8.548, 2.488, 24.296], [3.618, 2.705, 20.186], [5.073, 6.226, 19.485], [6.802, 1.194, 24.67], [6.177, 2.567, 19.941], [7.285, 4.222, 18.585], [1.554, 6.107, 20.61], [8.071, 2.497, 16.941], [2.168, 6.904, 17.13], [0.026, 2.465, 15.623], [8.646, 6.01, 12.894], [0.831, 5.597, 16.9], [4.713, 3.923, 18.121], [6.421, 9.736, 15.944], [4.076, 2.56, 13.382], [9.199, 5.411, 15.709], [4.667, 6.201, 16.994], [2.382, 9.166, 13.834], [2.37, 8.006, 15.395], [6.332, 2.515, 17.875], [1.363, 2.018, 18.026], [5.492, 1.616, 14.171], [7.11, 4.046, 13.58], [0.78, 6.571, 15.028], [7.749, 5.601, 14.579], [2.867, 0.067, 17.275], [9.915, 2.347, 17.453], [5.624, 2.17, 15.913], [2.105, 4.26, 16.572], [1.287, 9.478, 18.693], [0.235, 7.713, 20.697], [8.516, 6.148, 19.618]]}, "structure_after_r2SCAN": {"cell_angstrom": [10.5, 10.5, 30.0], "elements": "O O O O O O Si Si O Si Si O Si Si O O O Si O O O O O Si O Si O O O O O O Si O O Si Si Si O Si O O O O Si O O O Si O O Si Si Si O Si O O O Si O Si O O O Si O O O Si O O O Hf O Hf O O Hf O O O O O Hf Hf O O O O O O Hf O Hf O O O O Hf O O O O O O Hf Hf Hf Hf O O Hf O O O Hf Hf O O O Hf O O O Hf Hf Hf O Hf O O O Hf Hf O O Hf O O O O O Hf O O O O Ta O O O O Sr O Ta Ta O Ta O O Ta Sr Ta O O O O O", "tags": "0100101101011100000011111000011001011101100101010000111000100011111111112112211222121222121121121111222111121211222221222121222221211211121121111111111111111111111111111", "positions_angstrom": [[6.141, 8.973, 7.574], [9.237, 2.811, 13.186], [9.391, 1.949, 9.334], [10.166, 5.298, 6.528], [1.105, 7.734, 10.078], [6.963, 2.756, 8.687], [8.313, 3.193, 9.484], [3.142, 9.695, 12.736], [1.742, 6.793, 5.756], [4.868, 8.79, 10.616], [8.683, 5.002, 7.134], [8.643, 0.213, 11.337], [0.123, 2.87, 14.01], [2.586, 1.961, 12.447], [5.403, 3.307, 6.729], [3.148, 7.397, 7.933], [1.824, 9.548, 8.257], [3.17, 6.574, 6.528], [3.683, 3.306, 8.707], [4.172, 9.455, 9.324], [6.113, 9.641, 11.23], [1.248, 1.88, 13.379], [9.822, 5.973, 10.645], [3.143, 4.058, 10.148], [5.285, 7.31, 10.242], [0.199, 6.823, 6.278], [8.494, 9.266, 6.85], [4.538, 7.1, 5.8], [6.724, 8.22, 5.279], [1.34, 6.298, 12.278], [2.821, 6.379, 14.42], [7.877, 6.436, 6.913], [0.592, 8.653, 8.844], [1.91, 5.152, 9.963], [10.077, 9.801, 9.328], [9.036, 0.416, 9.779], [7.165, 9.04, 14.788], [7.653, 9.478, 11.751], [7.638, 0.006, 9.088], [8.418, 6.501, 11.284], [2.558, 2.983, 11.204], [3.407, 5.007, 6.78], [8.854, 4.558, 8.708], [6.586, 7.552, 14.475], [5.357, 8.448, 6.217], [7.707, 9.555, 13.365], [4.016, 9.436, 6.559], [4.293, 10.262, 13.748], [8.147, 7.855, 6.068], [7.968, 3.675, 6.449], [6.979, 1.038, 6.741], [7.304, 10.127, 7.562], [1.425, 5.791, 13.802], [5.581, 5.758, 10.149], [6.763, 1.698, 13.131], [4.506, 4.257, 7.696], [0.11, 7.644, 7.68], [5.345, 5.358, 8.609], [8.226, 8.11, 11.081], [3.329, 9.028, 8.008], [9.567, 7.525, 5.3], [6.842, 2.643, 7.077], [7.88, 3.191, 11.049], [6.283, 5.298, 15.91], [3.775, 8.591, 11.778], [7.726, 2.962, 12.646], [4.447, 4.801, 10.858], [0.869, 4.287, 13.814], [7.131, 5.689, 10.642], [0.932, 6.253, 10.719], [6.426, 7.549, 17.377], [2.7, 0.47, 11.839], [9.821, 3.88, 24.488], [6.293, 9.488, 17.624], [7.936, 9.273, 18.956], [9.819, 10.57, 22.962], [4.57, 9.452, 22.675], [6.369, 5.044, 20.943], [4.443, 8.063, 20.388], [4.569, 6.73, 22.476], [4.57, 4.201, 22.666], [6.317, 3.881, 24.485], [3.915, 1.658, 18.126], [8.069, 9.456, 22.67], [4.463, 1.217, 20.07], [6.319, 5.319, 22.956], [9.822, 6.686, 24.428], [9.817, 1.437, 24.439], [6.487, 0.984, 18.233], [1.068, 9.451, 22.671], [0.605, 9.331, 15.888], [1.32, 5.178, 18.75], [1.068, 7.978, 24.06], [8.703, 2.636, 19.435], [4.587, 4.626, 20.067], [8.07, 4.206, 22.674], [6.309, 0.434, 20.817], [4.74, 9.467, 18.907], [9.531, 4.482, 17.715], [9.759, 9.171, 17.35], [4.577, 1.48, 22.478], [8.069, 6.733, 22.473], [2.816, 9.126, 24.49], [9.626, 7.146, 17.489], [9.696, 10.522, 20.8], [9.14, 0.674, 17.823], [7.729, 5.992, 17.353], [1.069, 2.732, 24.064], [8.158, 7.896, 20.589], [4.569, 7.98, 24.062], [6.299, 8.211, 20.993], [9.855, 5.221, 20.862], [9.822, 5.317, 22.956], [2.82, 6.684, 24.432], [1.074, 6.728, 22.474], [9.818, 9.128, 24.487], [2.819, 10.565, 22.962], [1.05, 9.606, 20.37], [6.319, 6.687, 24.431], [6.32, 9.129, 24.488], [8.07, 1.485, 22.479], [2.38, 3.405, 18.318], [1.071, 4.198, 22.67], [3.454, 8.757, 16.017], [2.821, 3.878, 24.487], [2.82, 5.316, 22.957], [8.068, 7.983, 24.058], [4.571, 2.733, 24.061], [2.822, 1.436, 24.431], [8.056, 0.776, 19.85], [1.065, 1.478, 22.481], [2.84, 5.425, 20.914], [2.862, 10.579, 20.784], [6.32, 10.571, 22.963], [8.111, 4.456, 20.127], [2.337, 8.01, 20.342], [8.22, 9.072, 16.018], [8.07, 2.732, 24.065], [3.211, 2.994, 20.142], [4.592, 6.507, 19.282], [6.324, 1.438, 24.439], [5.735, 2.829, 19.719], [6.871, 4.458, 18.375], [1.104, 6.34, 20.38], [7.652, 2.717, 16.762], [1.787, 7.078, 17.058], [-0.281, 2.494, 15.539], [8.476, 6.268, 12.865], [0.517, 5.689, 16.878], [4.314, 4.173, 17.956], [6.106, 10.144, 15.473], [3.902, 2.282, 13.382], [8.758, 5.64, 15.532], [4.251, 6.349, 16.734], [1.952, 9.045, 13.577], [1.938, 8.095, 15.257], [5.925, 2.792, 17.685], [0.876, 2.185, 17.967], [5.295, 1.296, 14.261], [6.924, 4.18, 13.35], [0.48, 6.564, 14.925], [7.346, 5.747, 14.378], [2.409, 0.276, 16.978], [9.5, 2.497, 17.337], [5.159, 2.236, 15.862], [1.736, 4.345, 16.451], [0.873, 9.747, 18.469], [-0.247, 7.964, 20.435], [8.045, 6.374, 19.396]]}, "run_times": ["melt and quench of 2 cells with the learned potential PET-MAD, 64 runs (169 atoms): 2,132 to 3,980 s each on 4 vCPUs (AMD EPYC, Intel Xeon).", "r²SCAN relaxation, 128 runs (169 atoms): 130 to 752 s each on 16 vCPUs (AMD EPYC, Intel Xeon).", "HSE06 single point, 4 runs (169 atoms): 419 to 652 s each on 16 vCPUs (AMD EPYC)."]}